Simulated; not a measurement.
{"formula": "La6Ti2O5S8", "space_group": "P2_1/m", "property": "elastic stiffness", "method": {"name": "r²SCAN, from the stresses under small strains with the atoms relaxed, at 0 K", "program": "dft", "known_error": "In our tests of r²SCAN on semiconductors and insulators without moments, the bulk modulus was typically 6% from the measured one (167 crystals), and the shear modulus 4%, mostly too high (57)."}, "notes": ["The remaining notes are on the crystal's structure and ground state.", "The gap in r²SCAN is typically 20 to 30% too narrow, by our tests."], "caution": "Some of these results are doubtful; see the notes after them.", "structure": {"cell": {"a": 12.765, "b": 4.011, "c": 16.493, "beta": 97.1}, "sites": [["La", "2e", 0, 0.25, 0.1198], ["La", "2e", 0.0679, 0.25, 0.3828], ["La", "2e", 0.3958, 0.25, 0.3735], ["La", "2e", 0.6146, 0.25, 0.1026], ["La", "2e", 0.6804, 0.25, 0.8516], ["La", "2e", 0.7297, 0.25, 0.3975], ["Ti", "2e", 0.156, 0.25, 0.732], ["Ti", "2e", 0.442, 0.25, 0.7268], ["O", "2e", 0.2886, 0.25, 0.6927], ["O", "2e", 0.4541, 0.25, 0.8387], ["O", "2e", 0.5666, 0.25, 0.2817], ["O", "2e", 0.5836, 0.25, 0.7136], ["O", "2e", 0.8475, 0.25, 0.283], ["S", "2e", 0.0878, 0.25, 0.5681], ["S", "2e", 0.1969, 0.25, 0.8725], ["S", "2e", 0.2252, 0.25, 0.2312], ["S", "2e", 0.392, 0.25, 0.0348], ["S", "2e", 0.4308, 0.25, 0.5618], ["S", "2e", 0.7642, 0.25, 0.5761], ["S", "2e", 0.8872, 0.25, 0.9541], ["S", "2e", 0.9723, 0.25, 0.7452]], "relaxed_in": "r²SCAN", "starting_structure": "a calculated one from the Materials Project"}, "values": {"bulk_modulus_GPa": null, "shear_modulus_GPa": null, "young_modulus_GPa": null, "poisson_ratio": null, "elastically_stable": null, "elastic_constants_GPa": null, "density_g_per_cm3": 5.02}, "ground_state": {"method": "r²SCAN", "program": "dft", "energy_above_hull_meV_per_atom": 3, "magnetic_order": "none"}, "notes_on_the_results": {"notes": ["A strain of about 1% moves atoms by up to 0.19 Å, and that cell ends about 3 meV per atom below the relaxed crystal. So the crystal is unstable, or only a small barrier keeps it from a lower structure, and there are no reliable elastic constants. Atoms of the site Ti1, counting that element's sites in the structure's order, move furthest, one of them roughly along b, under the strain ε₅ = −1.5%, ε₆ = +1.5% (x along a and y in the plane of a and b).", "A linear fit to the stresses all the same gives, in GPa, C₁₁ = 124, C₁₂ = 57.6, C₁₃ = 53.1, C₂₂ = 148, C₂₃ = 59.9, C₃₃ = 128, C₄₄ = 46.0, C₅₅ = 36.1, C₆₆ = 52.1, C₁₅ = 4.7, C₂₅ = −3.6, C₃₅ = 5.0, C₄₆ = −8.7 (atoms relaxed under strains of about 1%, x along a and y in the plane of a and b). Hill's mean of those gives a bulk modulus of 81.9 GPa and a shear modulus of 41.3 GPa. These numbers may be far off, and don't count as results.", "That fit includes the lower structure's stress, so its numbers aren't this crystal's."]}, "run_times": {"this_property": ["r²SCAN relaxation in a fixed cell for the elastic constants, 8 runs (42 atoms, 24 k-points): from 45 s (7 steps) to 1.9 min (11 steps) on 16 vCPUs (AMD EPYC), summing to 11 min."]}}